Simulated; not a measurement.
{"formula": "CdZn3S4", "space_group": "P-43m", "property": "quasiparticle band gap", "method": {"name": "G₀W₀ from r²SCAN, without phonons or spin–orbit coupling, but for the values that name the coupling", "program": "dft", "known_error": "In our tests on 44 semiconductors without heavy atoms, none an oxide, G₀W₀ from r²SCAN missed the measured band gap by 0.15 eV on average, and was more often too wide."}, "notes": ["For the gap with spin–orbit coupling, each band edge is moved as the coupling moves it in r²SCAN.", "Excitons absorb light below this gap: by some tens of meV in a covalent semiconductor, by up to several tenths of an eV in an oxide, and by 1 to 4 eV where molecular ions or separate groups, such as NO₂⁻ or VO₄³⁻, hold them.", "The DFT code gives the quasiparticle levels, and our own scripts extrapolate them in plane waves and k-points and interpolate them onto a denser mesh of k-points."], "structure": {"cell": {"a": 5.511}, "sites": [["Cd", "1a", 0, 0, 0], ["Zn", "3c", 0, 0.5, 0.5], ["S", "4e", 0.2625, 0.2625, 0.2625]], "relaxed_in": "r²SCAN", "starting_structure": "a calculated one from the Materials Project"}, "values": {"band_gap_eV": 3.21, "gap_type": "direct", "valence_top_at": "Γ", "conduction_bottom_at": "Γ", "least_direct_gap_eV": 3.21, "numerical_error_eV": 0.06, "quasiparticle_weight_at_valence_top": 0.78, "quasiparticle_weight_at_conduction_bottom": 0.81, "gap_between_the_same_states_in_r²SCAN_eV": 2.29, "gap_between_the_same_states_with_bare_exchange_eV": 9.3, "band_gap_with_spin_orbit_eV": 3.2, "least_direct_gap_with_spin_orbit_eV": 3.2}, "measured": ["Measured on Cd0.25Zn0.75S (alloy, P63mc): band gap 3.2 eV (film, optical absorption)."], "ground_state": {"method": "r²SCAN", "program": "dft", "energy_above_hull_meV_per_atom": 18, "band_gap_eV": 2.29, "magnetic_order": "none"}, "notes_on_the_results": {"notes": ["On 54 k-points, with the screening and the empty bands cut off at 100 eV, G₀W₀'s gap is an unconverged 3.13 eV. Extrapolating the mesh, from 27 and 54 points, changes that by +0.02 eV. Extrapolating the basis, by runs with harder PAW files and cutoffs of up to 260 eV on a coarser mesh, and by a remainder that is fitted to higher cutoffs in small cells, changes it by +0.06 eV. The numerical error is about ±0.06 eV, mostly from the basis.", "Spin–orbit coupling changes r²SCAN's gap by under 0.02 eV."]}, "run_times": {"this_property": ["G₀W₀@r²SCAN quasiparticle energies with their ground state, 6 runs (8 atoms): from 8 s (4 k-points, 420 bands, 100 eV screening cutoff) to 46 s (54 k-points, 420 bands, 100 eV screening cutoff) on 4 vCPUs (AMD EPYC), summing to 2.2 min.", "r²SCAN single point with band energies (8 atoms, 54 k-points, bands at 6 k-points): 8 s on 4 vCPUs (AMD EPYC).", "r²SCAN+SOC single point with band energies (8 atoms, 54 k-points, with a search for the band edges over many further k-points): 6 s on 16 vCPUs (AMD EPYC).", "Together these used 11 vCPU-minutes."]}}